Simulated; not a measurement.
{"formula": "Np2Rh3Ir3", "space_group": "Pmmm", "property": "magnetic ground state among collinear orders", "method": {"name": "r²SCAN", "program": "dft", "known_error": "On compounds of Ce, Yb and the actinides in our tests, it told rightly whether a magnet has a net moment or is an antiferromagnet in 29 of 41, and gave moments to 30 of 43 that have no magnetic order."}, "notes": ["The moments are spins alone, and a site's is that within a sphere whose radius is about 0.4 of its atom's shortest bond.", "The values with spin–orbit coupling rest on a further run, with no atom moved and the spins started along c. All the others leave it out. A small change in an actinide's spin doesn't show that the coupling matters little.", "A partly filled 5f shell has several states in r²SCAN, and a calculation can end in one that is up to 0.1 eV per atom above the lowest, with another gap and another ranking of the magnetic orders. In our tests, r²SCAN's volumes for metals with moments on uranium, plutonium or americium ran from 6% too small to 15% too large.", "The moments on neptunium are the spins alone, without the orbital moment, which opposes the spin and is usually as large or larger. The real moments on neptunium, and their order, may be quite different, and in many such metals they vanish.", "The fillings of the 5f orbitals in these states weren't compared, so some of the difference between them may not be a coupling of the spins.", "DFT can miss strong correlation in the 5f bands of neptunium, so the real states at the Fermi level may be quite different.", "r²SCAN can give a metal moments that are too large, or that the real one lacks, and can choose the wrong order."], "caution": "Some of these results are doubtful; see the notes after them.", "structure": {"cell": {"a": 4.041, "b": 4.027, "c": 8.052}, "sites": [["Np", "2q", 0, 0, 0.2485], ["Rh", "1e", 0, 0.5, 0], ["Rh", "2t", 0.5, 0.5, 0.2509], ["Ir", "1b", 0.5, 0, 0], ["Ir", "1d", 0.5, 0, 0.5], ["Ir", "1g", 0, 0.5, 0.5]], "relaxed_in": "r²SCAN", "starting_structure": "a calculated one from the Alexandria database"}, "values": {"magnetic_order": "antiferromagnetic", "kind_of_order_is_decided_in_this_method": true, "net_moment_μB_per_formula_unit": 0.0, "site_moments_μB": {"Np": [2.66, -2.66]}, "with_spin_orbit": {"sizes_of_spin_moments_μB": {"Np": 2.27}}, "without_it_on_the_same_k_points": {"sizes_of_spin_moments_μB": {"Np": 2.66}}, "list_of_orders": [{"order": "spins opposed in none of the Np–Np pairs at 3.99 Å, half at 4.02 Å and all at 4.05 Å", "energy_meV_per_magnetic_atom": -91}, {"order": "spins opposed in all of the Np–Np pairs at 3.99 Å, half at 4.02 Å and none at 4.05 Å", "energy_meV_per_magnetic_atom": -88}, {"order": "the ground state's order (spins opposed in all of the Np–Np pairs at 3.99 Å, none at 4.02 Å and all at 4.05 Å)", "energy_meV_per_magnetic_atom": -83}, {"order": "spins opposed in all of the Np–Np pairs at 3.99 Å, none at 4.02 Å and none at 4.05 Å", "energy_meV_per_magnetic_atom": -79}, {"order": "parallel spins", "energy_meV_per_magnetic_atom": 0}]}, "ground_state": {"method": "r²SCAN", "program": "dft", "energy_above_hull_meV_per_atom": 10}, "notes_on_the_results": {"notes": ["By their coarse meshes of k-points, the list's energies can be several meV off.", "Spins are opposed in all of the Np–Np pairs at 4.00 Å and in 1/5 at 4.04 Å. The spins form alternating (001) layers, 4.0 Å apart.", "This is the lowest state found from 17 collinear starts. The list's distances and energies, per Np, are from rougher runs with fewer k-points, on the structure relaxed from parallel spins. With the two compared states relaxed and with the full k-points, this state lies 98 meV per Np below parallel spins. The order that is lowest in the list ends 1.8 meV per Np above this one. The list leaves out further states, from −80 up.", "Spin–orbit coupling takes the ground state's density of states at the Fermi level from 0.92 to 1.40 per eV per atom. So large a change may come from a sharp peak, and is then unreliable."]}}